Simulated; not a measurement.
{"formula": "Ba6Sb3O", "space_group": "Cmc2_1", "property": "electric field gradients and quadrupole couplings", "method": {"name": "r²SCAN+rVV10", "program": "dft", "known_error": "In our tests on 74 crystals, none a known magnet or with a U, 83 quadrupole couplings lay typically 10% from the measured ones, but small ones can be far off, and in four salts with nearly degenerate d orbitals Fe's Mössbauer splittings were mostly 1.6 to 3 times too large."}, "notes": ["The gradients are for atoms at rest. Vzz is the tensor's principal value of largest size. A coupling is the size of eQVzz/h, for the isotope's tabulated quadrupole moment Q (Stone, IAEA, INDC(NDS)-0833, 2021). A site's number counts its element's sites in the structure's order.", "Spin–orbit coupling is left out, which can move the gradients at and beside Sb. In our tests it moved some heavy elements' by next to nothing, and Bi's in Bi₂Se₃ by over half.", "The gradients are those of the magnetic state, whose order, uneven filling of the orbitals or slight distortion can give a site a gradient or an asymmetry that the structure's symmetry forbids. Where it makes a site's atoms differ, the largest is given. An NQR line leaves out the hyperfine field of that order, which would split it.", "The remaining notes are on the crystal's structure and ground state.", "r²SCAN+rVV10 can give a metal moments that are too large, or that the real one lacks, and can choose the wrong order."], "caution": "Some of these results are doubtful; see the notes after them.", "structure": {"cell": {"a": 13.337, "b": 16.524, "c": 7.938}, "sites": [["Ba", "4a", 0, 0.0457, 0], ["Ba", "4a", 0, 0.2121, 0.4451], ["Ba", "8b", 0.1464, 0.2573, 0.9882], ["Ba", "8b", 0.1529, 0.4841, 0.4431], ["Sb", "4a", 0, 0.3772, 0.7219], ["Sb", "8b", 0.1792, 0.1049, 0.6746], ["O", "4a", 0, 0.1843, 0.1249]], "relaxed_in": "r²SCAN+rVV10", "starting_structure": "a calculated one from the Alexandria database"}, "values": {"sites": {"Ba1": {"Vzz_1e21_V_per_m2": -8.98, "asymmetry": 0.84, "isotope": "137Ba", "quadrupole_coupling_size_MHz": 51.2, "highest_NQR_line_MHz": 28.4}, "Ba2": {"Vzz_1e21_V_per_m2": -17.3, "asymmetry": 0.27, "isotope": "137Ba", "quadrupole_coupling_size_MHz": 98.5, "highest_NQR_line_MHz": 49.9}, "Ba3": {"Vzz_1e21_V_per_m2": -11.4, "asymmetry": 0.72, "isotope": "137Ba", "quadrupole_coupling_size_MHz": 65.3, "highest_NQR_line_MHz": 35.4}, "Ba4": {"Vzz_1e21_V_per_m2": 5.36, "asymmetry": 0.55, "isotope": "137Ba", "quadrupole_coupling_size_MHz": 30.6, "highest_NQR_line_MHz": 16.1}, "Sb1": {"Vzz_1e21_V_per_m2": 5.8, "asymmetry": 0.96, "Vzz_axis": "along a", "isotope": "121Sb", "quadrupole_coupling_size_MHz": 76.1, "highest_NQR_line_MHz": 20.3}, "Sb2": {"Vzz_1e21_V_per_m2": -6.96, "asymmetry": 0.64, "Vzz_axis": "at 44° to its shortest bond (to Ba)", "isotope": "121Sb", "quadrupole_coupling_size_MHz": 91.3, "highest_NQR_line_MHz": 25.7}, "O": {"Vzz_1e21_V_per_m2": -0.68, "asymmetry": 0.09, "isotope": "17O", "quadrupole_coupling_size_MHz": 0.422, "highest_NQR_line_MHz": 0.126}}}, "ground_state": {"method": "r²SCAN+rVV10", "program": "dft", "energy_above_hull_meV_per_atom": 118, "magnetic_order": "ferromagnetic", "kind_of_order_is_decided_in_this_method": false}, "notes_on_the_results": {"notes": ["By Löwdin's projections, Sb1's p orbital along the axis of Vzz holds 1.33 electrons, and the two across it 1.34 each on average; Sb2's p orbital along the axis of Vzz holds 1.35 electrons, and the two across it 1.34 each on average. These counts move charge from anions to cations, so they compare only between sites with like neighbours, and to about 0.03 electron. In our tests an imbalance of under 0.2 electron followed the gradient poorly.", "At Ba1, Ba2, Ba3, Ba4 and O, a coarser mesh of k-points may change the gradient by up to a quarter, or by 0.04 × 10²¹ V/m² where it is small.", "Where the asymmetry is near 1, Vzz's sign and axis say little.", "The remaining notes are on the crystal's structure and ground state.", "The magnetic order is undecided, since a rougher run with opposed spins, which are slight within the atomic spheres, ended near or below parallel spins and wasn't followed up."]}, "run_times": {"this_property": ["r²SCAN+rVV10 single point with electric field gradients, 2 runs (20 atoms, spin-polarised): 3.6 min (120 k-points) and 4.6 min (216 k-points) on 16 vCPUs (AMD EPYC).", "r²SCAN+rVV10 single point (20 atoms, 120 k-points, spin-polarised): 3.9 min on 16 vCPUs (AMD EPYC).", "Together these used 3.2 vCPU-hours."]}}